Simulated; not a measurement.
{"formula": "Li2ScPuS4", "space_group": "P2/m", "property": "magnetic ground state among collinear orders", "method": {"name": "r²SCAN", "program": "dft", "known_error": "On compounds of Ce, Yb and the actinides in our tests, it told rightly whether a magnet has a net moment or is an antiferromagnet in 29 of 41, and gave moments to 30 of 43 that have no magnetic order."}, "notes": ["The moments are spins alone, and a site's is that within a sphere whose radius is about 0.4 of its atom's shortest bond.", "A label such as S2 counts that element's sites, in the structure's order.", "The values with spin–orbit coupling rest on a further run, with no atom moved and the spins started along c. All the others leave it out. A small change in an actinide's spin doesn't show that the coupling matters little.", "A partly filled 5f shell has several states in r²SCAN, and a calculation can end in one that is up to 0.1 eV per atom above the lowest, with another gap and another ranking of the magnetic orders.", "The moments on plutonium are the spins alone, without the orbital moment, which opposes the spin and is usually as large or larger. The real moments on plutonium, and their order, may be quite different, or they may vanish. With five 5f electrons plutonium's real moment is about 1 μB at most, and with six it is zero, so a larger spin here doesn't mean a larger real moment.", "r²SCAN puts the filled 5f levels of plutonium too high and the empty ones too low, so the real gap may be much wider than r²SCAN's.", "The ground state's two gaps alone don't show whether spin–orbit coupling has inverted the bands.", "With spin–orbit coupling a gap in r²SCAN is usually too narrow, unless the bands are inverted, so it needn't be nearer the real one than the gap without."], "caution": "Some of these results are doubtful; see the notes after them.", "values": {"magnetic_order": "ferromagnetic", "kind_of_order_is_decided_in_this_method": false, "net_moment_μB_per_formula_unit": 5.0, "magnetisation_T": 0.37, "site_moments_μB": {"Sc": 0.04, "Pu": 4.65, "S2": -0.04}, "with_spin_orbit": {"sizes_of_spin_moments_μB": {"Pu": 4.46}, "net_spin_moment_μB_per_formula_unit": 4.84}, "without_it_on_the_same_k_points": {"sizes_of_spin_moments_μB": {"Pu": 4.65}, "net_spin_moment_μB_per_formula_unit": 5.0}, "list_of_orders": [{"order": "parallel spins", "energy_meV_per_magnetic_atom": 0}, {"order": "spins opposed in none of the Pu–Pu pairs at 3.86 Å, all at 6.51 Å and none at 6.68 Å", "energy_meV_per_magnetic_atom": 0.4}, {"order": "spins opposed in none of the Pu–Pu pairs at 3.86 Å, none at 6.51 Å and all at 6.68 Å", "energy_meV_per_magnetic_atom": 0.4}, {"order": "spins opposed in none of the Pu–Pu pairs at 3.86 Å, all at 6.51 Å and all at 6.68 Å", "energy_meV_per_magnetic_atom": 0.9}, {"order": "spins opposed in all of the Pu–Pu pairs at 3.86 Å, none at 6.51 Å and all at 6.68 Å", "energy_meV_per_magnetic_atom": 1.6}]}, "structure": {"cell": {"a": 6.513, "b": 3.86, "c": 6.68, "beta": 110.09}, "sites": [["Li", "1a", 0, 0, 0], ["Li", "1f", 0, 0.5, 0.5], ["Sc", "1e", 0.5, 0.5, 0], ["Pu", "1g", 0.5, 0, 0.5], ["S", "2m", 0.258, 0, 0.7663], ["S", "2n", 0.2502, 0.5, 0.2321]], "relaxed_in": "r²SCAN", "starting_structure": "a calculated one from the Alexandria database"}, "ground_state": {"method": "r²SCAN", "program": "dft", "energy_above_hull_meV_per_atom": 30}, "notes_on_the_results": {"notes": ["By their coarse meshes of k-points, the list's energies can be several meV off.", "The magnetic order is undecided, since the lowest states are too close to rank with confidence. One of them has opposed spins and no net moment, and the values are for another.", "No state is clearly lower than this one, of those found from eight collinear starts. The list's distances and energies, per Pu, are from rougher runs with fewer k-points, on the structure relaxed from parallel spins. With the full k-points, and relaxed only where that promised a gain, the best other state lies 0.1 meV per Pu lower. That is so slight that parallel spins are shown by convention. In the rougher runs, an opposed order at +3.0 meV per Pu has a gap in r²SCAN that is 0.35 eV wider than parallel spins'. The list leaves out further states, from +1.8 up."]}}